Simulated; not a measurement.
{"formula": "C6H8N4O4", "space_group": "Cc", "property": "refractive index and optical absorption", "method": {"name": "r²SCAN+rVV10 by independent particles, moved to HSE06's gap, without excitons, local fields, phonons or spin–orbit coupling", "program": "dft", "known_error": "In our tests on three crystals of molecules or rare-gas atoms the refractive index was 6 to 9% too high, partly because their relaxed cells are denser than the measured ones."}, "notes": ["Local fields, which are strong in a molecule or a molecular ion, would lower the index most along its bonds, and can halve the birefringence, though they hardly changed a carbonate's.", "The onsets rest on HSE06's gap, which is too narrow in such crystals, and leave out excitons, which lower a real edge and so take back much of that error, or reverse it. In our two tests, that gap lay 0.3 and 0.4 eV above the measured edge of absorption.", "Coordinates of k are in the reciprocal axes of the conventional cell.", "The remaining notes are on the crystal's structure and ground state.", "In a crystal of molecules, the gap in r²SCAN+rVV10 was typically 35 to 45% narrower than by G₀W₀ in our tests."], "caution": "Some of these results are doubtful; see the notes after them.", "structure": {"cell": {"a": 6.228, "b": 15.57, "c": 7.908, "beta": 94.8}, "sites": [["C", "4a", 0, 0.0085, 0], ["C", "4a", 0.0303, 0.0801, 0.4947], ["C", "4a", 0.1499, 0.0625, 0.9325], ["C", "4a", 0.2054, 0.1125, 0.4203], ["C", "4a", 0.3108, 0.4592, 0.5878], ["C", "4a", 0.3212, 0.0266, 0.8581], ["H", "4a", -0.0017, 0.3084, 0.5618], ["H", "4a", 0.1375, 0.1319, 0.9361], ["H", "4a", 0.1673, 0.2915, 0.728], ["H", "4a", 0.2434, 0.1801, 0.4127], ["H", "4a", 0.3197, 0.3413, 0.4661], ["H", "4a", 0.4413, 0.064, 0.8005], ["H", "4a", 0.4193, 0.3767, 0.05], ["H", "4a", 0.4666, 0.0863, 0.2861], ["O", "4a", 0.1067, 0.2744, 0.0264], ["O", "4a", 0.2139, 0.4925, 0.1784], ["O", "4a", 0.3164, 0.291, 0.2566], ["O", "4a", 0.4687, 0.2085, 0.7682], ["N", "4a", 0.1002, 0.3385, 0.6507], ["N", "4a", 0.1293, 0.286, 0.1827], ["N", "4a", 0.2669, 0.3755, 0.5656], ["N", "4a", 0.3439, 0.0589, 0.3531]], "relaxed_in": "r²SCAN+rVV10", "starting_structure": "a measured one from the Crystallography Open Database"}, "values": {"refractive_index_at_long_wavelengths": 1.74, "electronic_permittivity": 3.04, "refractive_index_at_589_nm": 1.78, "refractive_index_at_589_nm_by_polarisation": {"at 37° from c": 1.61, "along b": 1.82, "at 32° from a": 1.9}, "birefringence_at_long_wavelengths": 0.27, "birefringence_at_589_nm": 0.292, "abbe_number": 28, "onset_of_direct_absorption_at_1_per_μm_eV": 3.84, "onset_above_band_gap_eV": 0.07, "onset_of_direct_absorption_at_10_per_μm_eV": 4.57, "direct_absorption_at_589_nm_per_μm": 0, "efficiency_of_an_ideal_solar_cell_0.5_μm_thick_by_direct_absorption_percent": 0.1}, "ground_state": {"method": "r²SCAN+rVV10", "program": "dft", "energy_above_hull_meV_per_atom": 383, "magnetic_order": "none"}, "notes_on_the_results": {"notes": ["Every transition is moved up by 1.35 eV, which makes the least direct gap 3.83 eV, as in HSE06. The band gap in HSE06 is 3.77 eV, and without phonons nothing is absorbed between the two.", "The transition across r²SCAN+rVV10's least direct gap, at the zone-boundary point k = (0, 1, 0), is weak: its Kane energy 2|p|²/m is 0.02 eV, as a mean over polarisations. The first transition at that point whose mean Kane energy is 1 eV or more lies 2.45 eV higher.", "Some polarisation reaches 1 per μm at 3.83 eV, but from 4.17 to 4.51 eV none does, and only at 4.61 eV do they all. The first polarisation lies along b and the last at 16° from c, 90° apart. In between, the strongest absorption falls back to 0.00 per μm, at 4.38 eV.", "Up to 11 eV, the mean ε₂, smoothed by 0.1 eV, has 6 peaks, of which the lowest in energy and the most prominent are 0.21 at 4.0 eV, 1.2 at 4.7 eV, 5.1 at 6.6 eV and 4.9 at 7.1 eV.", "A weaker band lies below the main absorption, and the onset at 1 per μm may be either's.", "The remaining notes are on the crystal's structure and ground state.", "Its volume ends 6% smaller than in the measured structure from which it began. The calculation leaves out thermal and zero-point expansion.", "Another structure of this formula, a measured one (COD 2100163) in space group C2/c, made of separate C₃H₄O₂N₂ molecules, lies 289 meV per atom below the crystal."]}, "run_times": {"this_property": ["HSE06 single point with band energies (44 atoms, 36 k-points, bands at 4 k-points): 73 s on 16 vCPUs (Intel Xeon).", "r²SCAN+rVV10 single point with independent-particle optics (44 atoms, 45 k-points, 175 bands, k·p interpolation between the k-points): 27 s on 16 vCPUs (AMD EPYC).", "r²SCAN+rVV10 single point with independent-particle optics (44 atoms, 45 k-points, 1 k-point for the optics, 56 empty bands): 21 s on 16 vCPUs (AMD EPYC).", "Together these used 32 vCPU-minutes."]}}